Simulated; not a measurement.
{"material": "amorphous Al₄₇Y₂₇Si₂₆ oxynitride with 31% N", "family": "silicate glasses and oxynitrides", "design": {"base": "Al", "second": "Y", "second_percent": 27, "third": "Si", "third_percent": 26, "fourth": null, "fourth_percent": 0, "nitrogen": 31}, "nominal_atomic_percent": {"Al": 19.49, "N": 18.14, "O": 40.38, "Si": 10.78, "Y": 11.2}, "method": "One cell of this glass, which learned potentials quenched from the melt and DFT then relaxed. One cell's values scatter about the glass's. Springs kept the hot anions from pairing. So fast a quench leaves more disorder than a real glass has, and the composition may really crystallise or unmix. VASP then calculated the cells in r²SCAN+rVV10 at one k-point, without spin. A cell counts as relaxed if no force is over 0.15 eV/Å. A learned potential proposes how the ions follow a strain or a field, and directions in which it slides are pinned. That can leave one cell's modulus a fifth too high. The moduli are Voigt's averages, an upper bound. Neighbours are counted within 1.32 times the cation's usual distance to its three nearest anions, and their means are over the cations. The mean bond length averages each kind of bond's median. The formation energy is from the elements' crystals and molecules, whose runs had their own cutoff and k-meshes, with no correction. The electrons' responses are plain r²SCAN's. The spectrum is of independent electrons on a finer mesh, with the empty bands raised by HSE06's shift. Tauc's line is fitted where α is 30,000 to 200,000 per cm, and no gap is given where it ends well below the cells' lowest transitions. The index is at 633 nm, from ε∞ in a finite field, with that spectrum's dispersion.", "check_against_measurements": {"summary": "Against measurements on dense films and bulk glasses of oxides and oxynitrides, this method's mean error, and its root-mean-square error in a change, were: density 1% low and 5% (45 cases); Young's modulus 18% low and 21% (29 cases); index 1% high and 3% (34 cases); dielectric constant κ 3% low and 37% (76 cases); Tauc gap 13% low and 23% (31 cases, and 1 with no value). Over amorphous materials of all sorts, they were 1% high and 2% for 50 bond lengths, and 1% high and 13% for 53 coordination numbers. No formation energy or thermal conductivity was compared.", "properties": {"density": {"bar": "met", "least_change_taken_as_resolved": "12%"}, "Young's modulus": {"bar": "missed, with an error in a change of 21% (23% among films), against a bar of 11% and 64% for predicting no change", "least_change_taken_as_resolved": "26%"}, "refractive index": {"bar": "missed, with an error in a change of 4.1% among films, against a bar of 3.5% and 19% for predicting no change", "least_change_taken_as_resolved": "7%"}, "dielectric constant κ": {"bar": "missed, with an error in a change of 37% (45% among films), against a bar of 15% and 90% for predicting no change", "least_change_taken_as_resolved": "45%"}, "Tauc gap": {"bar": "missed, with an error in a change of 23%, against a bar of 9% and 39% for predicting no change", "least_change_taken_as_resolved": "26%"}, "mean bond length": {"bar": "missed, with an error in a change of 2.7% among films, against a bar of 2% and 22% for predicting no change", "least_change_taken_as_resolved": "4%"}, "mean coordination number": {"bar": "missed, with an error in a change of 13% (15% among films), against a bar of 10% and 69% for predicting no change", "least_change_taken_as_resolved": "17%"}}}, "atoms_in_the_cell": {"Al": 20, "N": 18, "O": 41, "Si": 10, "Y": 12}, "density_g_per_cm3": 3.769, "youngs_modulus_gpa": 128.695, "mean_coordination": 4.667, "mean_bond_length_angstrom": 1.977, "formation_energy_ev_per_atom": -2.718, "static_dielectric_constant": 11.755, "refractive_index": 1.892, "tauc_gap_ev": 4.541, "bulk_modulus_gpa": 98.186, "shear_modulus_gpa": 50.211, "electronic_dielectric_constant": 3.484, "hse06_gap_between_levels_at_gamma_ev": 4.113, "failures": [], "structure_from_the_learned_potential": {"cubic_cell_side_angstrom": 10.725, "positions_angstrom": {"Al": [[7.708, 0.608, 6.607], [1.859, 7.094, 0.763], [6.324, 3.403, 8.509], [9.675, 5.316, 3.054], [5.543, 5.345, 0.46], [10.162, 9.789, 4.765], [2.395, 9.291, 5.552], [6.844, 4.613, 3.478], [3.947, 2.075, 9.444], [3.722, 0.597, 7.296], [7.449, 5.674, 8.702], [5.276, 8.917, 7.334], [6.612, 9.372, 4.838], [9.255, 0.709, 9.139], [6.679, 1.636, 4.197], [8.027, 6.964, 0.602], [5.9, 7.32, 2.817], [3.968, 7.051, 4.974], [10.195, 8.084, 2.239], [6.365, 6.585, 5.845]], "N": [[7.679, 0.281, 9.942], [2.764, 4.279, 3.762], [6.124, 7.125, 0.865], [5.448, 8.124, 5.618], [4.282, 6.647, 3.215], [5.745, 2.388, 10.056], [3.483, 9.564, 7.016], [3.262, 1.36, 5.67], [1.465, 5.763, 10.259], [5.856, 5.131, 9.393], [3.767, 4.788, 1.09], [0.509, 8.229, 0.818], [0.216, 5.509, 4.444], [4.849, 8.024, 8.95], [0.081, 7.889, 8.833], [2.231, 7.501, 5.27], [7.678, 6.62, 7.113], [5.776, 0.305, 5.005]], "O": [[9.009, 6.766, 2.169], [3.283, 9.869, 4.074], [9.99, 1.381, 1.356], [1.297, 3.357, 0.541], [8.139, 1.654, 5.167], [10.212, 2.19, 9.316], [4.758, 5.678, 6.033], [10.496, 0.457, 3.742], [5.332, 9.679, 0.582], [6.568, 8.929, 3.089], [4.878, 0.489, 8.658], [1.359, 10.671, 1.626], [9.286, 0.253, 7.415], [6.449, 4.487, 1.766], [8.679, 8.451, 10.632], [8.502, 5.798, 10.151], [0.02, 8.265, 3.906], [5.905, 3.261, 4.129], [3.347, 8.12, 0.385], [9.745, 4.12, 1.823], [9.433, 9.674, 2.139], [0.339, 2.884, 4.625], [4.796, 3.305, 7.546], [10.251, 7.261, 6.164], [7.148, 1.476, 2.487], [6.877, 9.76, 7.198], [3.413, 1.311, 0.3], [2.222, 6.652, 7.944], [1.921, 3.894, 6.22], [7.933, 4.101, 8.004], [1.798, 6.282, 2.265], [10.59, 5.137, 8.204], [4.253, 1.178, 2.989], [8.496, 4.393, 4.088], [6.785, 6.265, 4.085], [10.486, 10.294, 9.878], [2.454, 1.315, 8.386], [0.818, 10.109, 5.862], [3.123, 3.718, 9.458], [8.475, 9.498, 5.216], [6.944, 1.718, 7.803]], "Si": [[5.031, 8.207, 10.617], [0.656, 7.081, 4.987], [0.816, 6.339, 8.731], [3.18, 5.489, 2.652], [10.583, 0.126, 2.147], [2.422, 4.402, 0.039], [10.302, 8.679, 10.236], [4.154, 0.49, 4.499], [6.388, 1.019, 9.224], [1.352, 4.201, 4.678]], "Y": [[4.038, 5.384, 8.178], [4.101, 3.508, 5.459], [10.05, 4.145, 10.344], [3.462, 10.233, 1.744], [1.176, 1.338, 10.517], [9.286, 5.138, 6.404], [2.599, 8.634, 8.736], [7.423, 10.28, 1.279], [9.366, 2.418, 3.258], [1.092, 1.686, 6.415], [8.91, 8.559, 7.355], [5.171, 2.586, 1.545]]}}, "structure_relaxed_by_dft": {"cubic_cell_side_angstrom": 10.719, "positions_angstrom": {"Al": [[7.713, 0.613, 6.596], [1.874, 7.101, 0.77], [6.324, 3.397, 8.515], [9.662, 5.312, 3.056], [5.534, 5.344, 0.458], [10.154, 9.803, 4.758], [2.39, 9.292, 5.539], [6.831, 4.615, 3.478], [3.976, 2.08, 9.414], [3.713, 0.595, 7.281], [7.436, 5.675, 8.703], [5.278, 8.917, 7.323], [6.611, 9.367, 4.827], [9.272, 0.702, 9.112], [6.659, 1.636, 4.189], [8.022, 6.96, 0.614], [5.896, 7.319, 2.816], [3.97, 7.035, 4.973], [10.189, 8.082, 2.25], [6.367, 6.579, 5.843]], "N": [[7.696, 0.255, 9.909], [2.749, 4.256, 3.768], [6.117, 7.125, 0.86], [5.444, 8.118, 5.608], [4.292, 6.609, 3.218], [5.778, 2.373, 10.06], [3.487, 9.552, 7.002], [3.232, 1.35, 5.661], [1.503, 5.776, 10.249], [5.837, 5.116, 9.381], [3.765, 4.77, 1.093], [0.517, 8.232, 0.828], [0.219, 5.514, 4.436], [4.856, 8.043, 8.943], [0.074, 7.876, 8.838], [2.237, 7.498, 5.261], [7.677, 6.616, 7.116], [5.754, 0.302, 4.99]], "O": [[9.003, 6.763, 2.175], [3.274, 9.861, 4.054], [9.958, 1.383, 1.338], [1.275, 3.357, 0.536], [8.127, 1.647, 5.153], [10.235, 2.182, 9.263], [4.761, 5.659, 6.039], [10.507, 0.479, 3.732], [5.348, 9.693, 0.581], [6.572, 8.925, 3.078], [4.878, 0.504, 8.636], [1.364, 10.687, 1.608], [9.306, 0.264, 7.385], [6.445, 4.492, 1.763], [8.681, 8.45, 10.648], [8.483, 5.788, 10.153], [0.021, 8.271, 3.913], [5.893, 3.266, 4.133], [3.357, 8.131, 0.39], [9.725, 4.116, 1.825], [9.435, 9.674, 2.151], [0.287, 2.908, 4.704], [4.761, 3.248, 7.581], [10.252, 7.249, 6.172], [7.146, 1.489, 2.482], [6.875, 9.763, 7.181], [3.426, 1.301, 0.284], [2.22, 6.674, 7.932], [1.932, 3.911, 6.244], [7.929, 4.101, 8.011], [1.805, 6.269, 2.261], [10.593, 5.125, 8.211], [4.237, 1.192, 2.981], [8.484, 4.393, 4.091], [6.785, 6.267, 4.082], [10.499, 10.285, 9.862], [2.445, 1.292, 8.386], [0.813, 10.101, 5.86], [3.112, 3.695, 9.466], [8.466, 9.506, 5.204], [6.955, 1.721, 7.793]], "Si": [[5.044, 8.22, 10.611], [0.661, 7.084, 4.985], [0.823, 6.334, 8.737], [3.178, 5.467, 2.658], [10.58, 0.142, 2.135], [2.414, 4.397, 0.047], [10.303, 8.674, 10.239], [4.135, 0.494, 4.49], [6.4, 1.006, 9.21], [1.343, 4.202, 4.699]], "Y": [[3.996, 5.357, 8.168], [4.087, 3.492, 5.468], [10.011, 4.107, 10.336], [3.464, 10.226, 1.74], [1.209, 1.343, 10.482], [9.304, 5.117, 6.411], [2.591, 8.654, 8.741], [7.442, 10.291, 1.268], [9.344, 2.419, 3.261], [1.053, 1.685, 6.461], [8.906, 8.552, 7.35], [5.157, 2.588, 1.539]]}}, "run_times": ["melt and quench on the learned potential PET-MAD-S 1.6 (with VASP's single points, to correct its pressure), 6 runs (99 to 101 atoms): 5,257 to 8,368 s each on 4 vCPUs (AMD EPYC).", "r²SCAN+rVV10 relaxation in VASP, 6 runs (99 to 101 atoms): 217 to 813 s each on 16 vCPUs (AMD EPYC, Intel Xeon).", "r²SCAN response to a field in VASP, 4 runs (99 to 101 atoms): 1,253 to 1,791 s each on 16 vCPUs (AMD EPYC).", "r²SCAN+rVV10 force constants in VASP, 4 runs (99 to 101 atoms): 368 to 793 s each on 16 vCPUs (AMD EPYC, Intel Xeon).", "r²SCAN+rVV10 elastic constants in VASP, 6 runs (99 to 101 atoms): 561 to 1,410 s each on 16 vCPUs (AMD EPYC, Intel Xeon).", "HSE06 levels in VASP, 4 runs (99 to 101 atoms): 121 to 255 s each on 16 vCPUs (AMD EPYC, Intel Xeon).", "r²SCAN optical spectrum in VASP, 4 runs (99 to 101 atoms): 521 to 1,066 s each on 16 vCPUs (AMD EPYC, Intel Xeon)."]}